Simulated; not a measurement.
{"formula": "GaSbTe3", "space_group": "P2_1/m", "property": "dielectric response", "method": {"name": "r²SCAN perturbation theory for the field, and r²SCAN+rVV10 finite displacements for the vibrations, at 0 K", "program": "dft", "known_error": "In our tests against measurements, in r²SCAN, electronic permittivities of main-group and closed-shell compounds were typically 4% too high (65 crystals), and static ones over 40 were from 6 to 130% too high, the largest worst (8, mostly measured at room temperature)."}, "notes": ["The indices and the reflectance, at normal incidence, hold well below the gap and above the vibrations, and the polarisability is by Clausius and Mossotti's relation. A single permittivity is a mean over directions, and the single index and the reflectance follow from the mean electronic permittivity. The principal indices are listed lowest first, and the birefringence is their spread.", "Tensors have x along a and y in the plane of a and b, and a Born tensor is that of the atom at its site's listed position, with a row for each direction of the field. An element's sites are numbered in the structure's order.", "The listed frequencies are harmonic, at Γ and transverse, with each degenerate set given once. Stability away from Γ wasn't calculated.", "The values leave out spin–orbit coupling.", "The remaining notes are on the crystal's structure and ground state.", "Without spin–orbit coupling, a narrow gap in r²SCAN+rVV10 of a compound of Sb, Te, Hg or Tl can be too wide as well as too narrow."], "caution": "Some of these results are doubtful; see the notes after them.", "values": {"static_permittivity": 44.8, "electronic_permittivity": 16.4, "ionic_permittivity": 28.4, "refractive_index": 4.05, "principal_refractive_indices": [3.5, 4.242, 4.348], "birefringence": 0.848, "reflectance_below_the_gap": 0.365, "electronic_polarisability_Å3_per_formula_unit": 33.2, "static_permittivity_tensor": [[27.9, 0, -0.6], [0, 92.4, 0], [-0.6, 0, 14.1]], "electronic_permittivity_tensor": [[18.0, 0, 0.4], [0, 18.9, 0], [0.4, 0, 12.3]], "born_charges_e": [{"site": "Ga", "mean": 2.85, "tensor": [[4.68, 0, 1.42], [0, 2.53, 0], [-0.09, 0, 1.33]]}, {"site": "Sb", "mean": 4.52, "tensor": [[3.41, 0, -1.41], [0, 7.4, 0], [0.55, 0, 2.74]]}, {"site": "Te1", "mean": -1.67, "tensor": [[-2.11, 0, -0.62], [0, -1.92, 0], [-0.6, 0, -0.98]]}, {"site": "Te2", "mean": -2.66, "tensor": [[-3.08, 0, 0.88], [0, -3.96, 0], [0.63, 0, -0.94]]}, {"site": "Te3", "mean": -3.03, "tensor": [[-2.9, 0, -0.27], [0, -4.04, 0], [-0.48, 0, -2.15]]}], "infrared_active_frequencies_cm-1": [51, 54, 55, 80, 95, 95, 127, 141, 155, 162, 190, 230], "permittivity_that_each_adds": [20.3, 0.1, 2.76, 1.22, 0.96, 0.15, 0.76, 0.76, 0.5, 0.13, 0.27, 0.52], "other_optical_frequencies_cm-1": [19, 27, 41, 53, 57, 81, 85, 97, 104, 124, 143, 151, 155, 196, 232], "highest_polar_longitudinal_frequency_cm-1": 242}, "structure": {"cell": {"a": 6.896, "b": 4.231, "c": 11.515, "beta": 98.62}, "sites": [["Ga", "2e", 0.0194, 0.25, 0.2578], ["Sb", "2e", 0.4421, 0.25, 0.8255], ["Te", "2e", 0.1213, 0.25, 0.6342], ["Te", "2e", 0.3933, 0.25, 0.3248], ["Te", "2e", 0.7932, 0.25, 0.0538]], "relaxed_in": "r²SCAN+rVV10", "starting_structure": "a calculated one from the Alexandria database"}, "ground_state": {"method": "r²SCAN+rVV10", "program": "dft", "energy_above_hull_meV_per_atom": 45, "magnetic_order": "none"}, "notes_on_the_results": {"notes": ["Light that passes straight through the layers has indices of 4.237 and 4.348, which differ by 0.111. The least direct gap is only 0.46 eV in r²SCAN+rVV10, whose gaps are usually too narrow, so the electronic permittivity and the figures that grow with it may be too large. In our tests r²SCAN's ε∞ was 7% above measurement in GaAs, but 29% in Cu₂O, whose band edge has d states.", "For a field straight across the layers the static permittivity is 14.1. Of the 28.4 that the ions add to the mean permittivity, 20.3 comes from the vibration at 51 cm⁻¹ (kinetic energy 66% Te and 30% Sb) and 2.76 from that at 55 cm⁻¹ (41% Sb, 38% Te and 21% Ga). The polar vibrations' mean frequency, weighted by what each adds and taken over inverse squares, is 55 cm⁻¹.", "The lowest optical vibration's kinetic energy is 61% Te, 28% Sb and 10% Ga, and the highest one's 71% Ga and 23% Te.", "The lowest frequency is too near zero to tell whether the crystal would distort, since for such a vibration a real one under 20 cm⁻¹ can't be told from an imaginary one.", "With so narrow a gap the electronic permittivity can be far off.", "The structure's symmetry forbids piezoelectricity."]}, "run_times": {"this_property": ["r²SCAN+rVV10 finite-difference Γ-point phonons with their ground state (10 atoms, 126 k-points): 4.5 min on 16 vCPUs (Intel Xeon).", "r²SCAN DFPT permittivity and Born charges with their ground state (10 atoms, 126 k-points, 480-point k-mesh for the density and further k-points of its own for the field's response): 61 s on 16 vCPUs (AMD EPYC).", "Together these used 88 vCPU-minutes."]}}